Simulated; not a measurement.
{"formula": "FeSbSe", "space_group": "P2_1/c", "property": "point defect", "of": {"defect": "Se vacancy"}, "method": {"name": "r²SCAN supercell at one k-point, searched from several starting structures in PBEsol, corrected for its size, and set against HSE06's band edges", "program": "VASP 6.6.1, with our DFT code for the band edges and the permittivity, and pydefect 0.10.1 for the correction", "known_error": "Seven anion vacancies' levels were 0.6 eV from measured ones on average; formation energies were 0.5 eV off for Schottky and Frenkel pairs, nearly all in halides, and a like calculation of neutral oxygen vacancies was 0.8 eV off."}, "notes": ["Charges from +2 to −2 were calculated, in a supercell of 72 atoms whose images lie 11.5 Å apart. There, at one mean-value k-point, away from Γ, VASP relaxed 15 defect structures with PBEsol, and then, with r²SCAN, the best at each charge that the defect held. A relaxation stops, often at its first step in the second functional, once it is predicted to gain under 4 meV more in the first or 8 meV in the second, and that gain is counted. One that runs out of steps may have up to 50 meV left. The size correction (after Kumagai and Oba) uses a static permittivity of 34 to 36 by axis."], "caution": "Some of these results are doubtful; see the notes after them.", "structure": {"cell": {"a": 6.205, "b": 6.099, "c": 6.211, "beta": 113.35}, "sites": [["Fe", "4e", 0.2096, 0.0089, 0.202], ["Sb", "4e", 0.3569, 0.638, 0.1248], ["Se", "4e", 0.1461, 0.1376, 0.8278]], "relaxed_in": "r²SCAN", "starting_structure": "a calculated one from the Materials Project"}, "values": {"host_band_gap_eV": 1.17, "stable_charges": null, "transition_levels": [{"charges": "+1/0", "above_valence_band_eV": 0.67, "below_conduction_band_eV": 0.49}, {"charges": "0/-1", "above_valence_band_eV": null, "below_conduction_band_eV": null}], "formation_energy_with_fermi_level_at_valence_band_top_eV": {"+1": 1.73, "0": 2.4, "-1": null, "-2": 4.55}, "formation_energy_with_fermi_level_in_mid_gap_eV": 2.31, "growth_for_these_energies": {"favours_the_defect": "most", "chemical_potentials_from_elements_at_0_K_eV": {"Se": -0.82}, "in_equilibrium_with": ["the phases into which the crystal would decompose, in its place", "elemental Fe", "elemental Sb"]}, "opposite_growth": {"chemical_potentials_from_elements_at_0_K_eV": {"Se": -0.57}, "in_equilibrium_with": ["the phases into which the crystal would decompose, in its place", "elemental Sb", "solid Fe₄Se₅ from our own calculations"], "adds_to_formation_energy_eV": 0.25}, "unpaired_electrons": {"+1": 1, "0": 2, "-1": 1}, "capture_of_a_carrier": {"charge_before": 0, "captures": "hole", "zero_phonon_line_eV": 0.67, "relaxation_energy_eV": 0.1, "mean_phonon_energy_meV": 19, "huang_rhys_factor": 5.5, "classical_barrier_to_nonradiative_capture_eV": 0.79, "emission_peak_if_radiative_eV": 0.57, "emission_width_at_300_K_eV": 0.18}}, "ground_state": {"method": "r²SCAN", "program": "our DFT code", "energy_above_hull_meV_per_atom": 137, "magnetic_order": "none"}, "notes_on_the_results": {"notes": ["Aligned by the mean electrostatic potential, HSE06's valence-band top lies 0.43 eV below r²SCAN's, and its conduction-band bottom 0.04 eV above r²SCAN's, whose gap is 0.70 eV with the supercell's settings. These values leave out spin–orbit coupling, which hardly changes the ground state's gap. Unless it is said below, a deep level stays put while those edges move, so its depth changes by that edge's shift.", "At a charge of 0, with two unpaired electrons, its 3 nearest Fe (at first 2.32 to 2.38 Å away) move about 0.1 Å outwards, and its nearest Sb (at first 2.73 Å away) moves about 0.05 Å inwards. At a charge of −1, with one unpaired electron and 47% of the atoms' spin on two Fe, its 3 nearest Fe (at first 2.32 to 2.38 Å away) move about 0.1 Å outwards, and its nearest Sb (at first 2.73 Å away) moves about 0.25 Å inwards. At a charge of +1, with one unpaired electron, its 3 nearest Fe (at first 2.32 to 2.38 Å away) move about 0.1 Å outwards, and its nearest Sb (at first 2.73 Å away) moves about 0.05 Å outwards.", "These energies put the crystal 137 meV per atom above its competing phases of other formulas, so it is taken as level with them, which narrows the chemical potentials' range or fixes them.", "At a charge of 0 the defect can capture a hole from the valence-band top, which frees 0.67 eV. The atoms then move, by 1.6 amu^½ Å in mass-weighted distance, and give 0.10 eV to phonons, so the emission peaks at 0.57 eV. By the forces that set off that motion, the phonons' mean energy is 19 meV, and so the Huang–Rhys factor is 5.5. That makes the band 0.10 eV wide at half its height in the cold, and 0.18 eV at 300 K. The two states' parabolas cross 0.79 eV up, which is the classical barrier to capture without light. Any error in HSE06's gap passes into these energies. Stiff modes rule the phonons' mean energy, so the Huang–Rhys factor is a lower bound. In our tests in GaN, this method's emission peaks were 0.15 to 0.9 eV too low.", "A separate search, for the crystal's doping limits, found this defect lower, with a formation energy at the valence-band top of 3.14 eV at a charge of −1. So which charges are stable isn't settled, nor is any level or energy that this undercuts.", "These numbers aren't settled, and are only for information. The charges that came out stable are +1, 0 and −1. With the Fermi level at the valence-band top, the formation energy came out at 3.33 eV at a charge of −1. Counted from the valence-band top, the runs put the level (0/−1) at 0.93 eV.", "With the Fermi level at the valence-band top, the formation energy is 3.18 eV at a charge of +2. By these runs that charge is never stable, and in a larger cell the defect may not keep it.", "No growth is in equilibrium with so unstable a crystal. Its own atoms' chemical potentials are on average 0.14 eV higher than those that are used, and one element's may be several times that, which would shift the formation energies, but not the levels.", "Each charge's spin was chosen in PBEsol, at a k-point that splits degenerate levels, so a higher one may be the true one. HSE06 may make the gap of a non-magnetic compound of Fe far too wide, as it does pyrite's by over 1 eV, so levels may lie nearer one edge or both than is given. The edges' error also passes into the formation energies of charged states, and of those with a shallow or localised carrier.", "The remaining notes are on the crystal's structure and ground state.", "Without spin–orbit coupling, a narrow gap in r²SCAN of a compound of Sb, Te, Hg or Tl can be too wide as well as too narrow."]}, "run_times": {"this_property": ["Our DFT code, r²SCAN single point (12 atoms, 48 k-points): 12 s on 4 vCPUs (AMD EPYC).", "Our DFT code, HSE06 single point with band energies (12 atoms, 72 k-points, bands at 8 k-points): 4.6 min on 16 vCPUs (AMD EPYC).", "Our DFT code, HSE06 single point (12 atoms, 72 k-points): 1.9 min on 16 vCPUs (AMD EPYC).", "Our DFT code, r²SCAN single point with band energies (12 atoms, 96 k-points, bands at 4 k-points): 15 s on 4 vCPUs (AMD EPYC).", "Our DFT code, r²SCAN DFPT Γ-point phonons, permittivity and Born charges with their ground state (12 atoms, 180 k-points, further k-points of its own for the field's response): 4.6 min on 16 vCPUs (Intel Xeon).", "pydefect, finite-size charge corrections, 17 runs: 2 to 3 s each on 4 vCPUs, summing to 37 s.", "Its runs, timed or not, include those on the perfect crystal, and any on an element, but not those behind its hull of competing phases."]}}